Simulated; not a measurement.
{"formula": "CuMn5S8", "space_group": "F-43m", "property": "band gap", "method": {"name": "HSE06, without phonons or spin–orbit coupling", "program": "dft", "known_error": "In our tests HSE06 and r²SCAN disagreed on which magnets are half-metals, as on Co₂MnSi and Co₂FeSi, and we have no test of one spin's gap against measurement."}, "notes": ["HSE06 exaggerates a metal's splitting of the spins, and can make a half-metal of one that really has no such gap, or no moments.", "The calculation keeps the crystal's symmetry, so it could miss a gap that needs orbitals or charges to order, or atoms to pair.", "The remaining notes are on the crystal's structure and ground state.", "Without a U, r²SCAN can turn an insulating sulfide or selenide with moments into a metal, as r²SCAN did GaV₄S₈ in our tests, though most such metals had no gap in HSE06 either.", "r²SCAN can give a metal moments that are too large, or that the real one lacks, and can choose the wrong order.", "r²SCAN's large moments on Mn made several metals' volumes over 5% too large in our tests."], "caution": "The crystal's structure or ground state is in some doubt; see the notes after the results.", "values": {"band_gap_eV": 0.0, "gap_of_one_spin_eV": 1.9}, "structure": {"cell": {"a": 10.024}, "sites": [["Cu", "4a", 0, 0, 0], ["Mn", "4c", 0.25, 0.25, 0.25], ["Mn", "16e", 0.6257, 0.6257, 0.6257], ["S", "16e", 0.3845, 0.3845, 0.3845], ["S", "16e", 0.8681, 0.8681, 0.8681]], "relaxed_in": "r²SCAN", "starting_structure": "a calculated one from the Open Quantum Materials Database"}, "ground_state": {"method": "r²SCAN", "program": "dft", "energy_above_hull_meV_per_atom": 19, "band_gap_eV": 0.0, "magnetic_order": "ferrimagnetic"}, "notes_on_the_results": {"notes": ["It is a half-metal in HSE06: the minority spin has a gap of 1.90 eV, with the Fermi level about 0.5 eV above the gap's lower edge.", "In r²SCAN it is a half-metal too.", "The remaining notes are on the crystal's structure and ground state.", "Against the structure on which the magnetic orders were first compared, the lowest one's relaxation shifts atoms by up to 0.04 Å.", "The Mn ions lie on a symmetry axis and, by a rough count from the net moment, may have their d level partly filled, and no run started from a Jahn–Teller distortion that alternates from ion to ion. So r²SCAN could have missed a gap that needs such a distortion, or an order of the orbitals or charges."]}, "run_times": {"this_property": ["HSE06 single point with band energies, 2 runs (14 atoms, 4×4×4 k-mesh, bands at 3 k-points, spin-polarised): 1.8 to 2.0 min each on 16 vCPUs (AMD EPYC).", "PBEsol+U single point, 6 runs (14 atoms, 2×2×2 k-mesh, spin-polarised): 6 to 11 s each on 4 vCPUs (Intel Xeon), summing to 50 s.", "PBEsol+U search for the lowest filling of the orbitals (14 atoms, 2×2×2 k-mesh, spin-polarised, light settings): 6 s on 4 vCPUs (AMD EPYC 9R45).", "Together these used 65 vCPU-minutes."]}}